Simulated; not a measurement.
{"formula": "VNi6Si", "space_group": "P4/mmm", "property": "magnetic moments under pressure", "method": {"name": "r²SCAN, from cells of slightly less and more volume with the shape and atoms relaxed, at 0 K", "program": "dft", "known_error": "In our tests of r²SCAN on three strongly magnetic metals, the net moment's fall with pressure was within 12% of the measured one in two of them, but three times too small in YFe₂, and in 29 crystals whose d ln m/d ln V was 1 or more, another meta-GGA found no magnetic order in half, and typically differed by a factor of two in the rest."}, "caution": "The crystal's structure or ground state is in some doubt; see the notes after the results.", "values": {"log_moment_slope_with_log_volume": 4.66, "hydrostatic_bulk_modulus_GPa": 237}, "structure": {"cell": {"a": 3.495, "c": 6.969}, "sites": [["V", "1a", 0, 0, 0], ["Ni", "1c", 0.5, 0.5, 0], ["Ni", "1d", 0.5, 0.5, 0.5], ["Ni", "4i", 0, 0.5, 0.2518], ["Si", "1b", 0, 0, 0.5]], "relaxed_in": "r²SCAN", "starting_structure": "a calculated one, made by putting other elements into a structure from the Materials Project or the Crystallography Open Database and relaxing it with the learned potential PET-OMat"}, "ground_state": {"method": "r²SCAN", "program": "dft", "energy_above_hull_meV_per_atom": 18, "magnetic_order": "ferromagnetic", "kind_of_order_is_decided_in_this_method": false}, "notes_on_the_results": {"notes": ["With 2% less and more volume (steps of 0.02 in ln V), and the shape and atoms relaxed, in the same magnetic order, the pressure changes by +4.98 and −4.52 GPa, which is a bulk modulus of 237 GPa. Each 1% of volume changes a by 0.33% and c by 0.35%.", "The integral of the spin density's size, which is 0.08 μB per atom, changes by −8.89% when squeezed and by +9.74% when stretched, so d ln m/d ln V is 4.66. The net moment changes by −0.028 and +0.028 μB per formula unit.", "The remaining notes are on the crystal's structure and ground state.", "The magnetic order is undecided, since the lowest states are too close to rank with confidence. DFT often gives a metal weak moments that the real one lacks, so this one's may not be real."]}, "run_times": {"this_property": ["r²SCAN relaxation in a fixed cell, 7 runs (8 atoms, 980 k-points, spin-polarised): from 10 s to 18 s (both of those: 1 step) on 16 vCPUs (AMD EPYC), summing to 95 s."]}}